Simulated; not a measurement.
{"material": "an amorphous solid of 50.0% As, 50.0% Se by atoms", "nominal_atomic_percent": {"As": 50.0, "Se": 50.0}, "how_its_cells_were_made": "A learned potential (a NEP) cooled 6 melts of about 100 atoms (starting temperature 1200 K) at 0.7 K/ps, under 0.3 GPa, and another, PET-MAD, annealed them. VASP, in r²SCAN+rVV10 without spin, then relaxed each glass's atoms and volume at 0 K. The melts were cooled under a load, which was chosen to bring six trial glasses near their measured densities. So fast a quench leaves more disorder than a real glass has, and the composition may really crystallise or unmix.", "cell": "Number 6 of 6. One cell's values scatter about the glass's.", "atoms_in_the_cell": {"As": 50, "Se": 50}, "structure": {"method": "A learned potential's quench, last relaxed in r²SCAN+rVV10 by our DFT code.", "cubic_cell_side_angstrom": 14.259, "positions_angstrom": {"As": [[2.5, 12.76, 4.6], [3.54, 5.77, 1.84], [6.14, 10.81, 10.24], [0.66, 8.65, 8.4], [11.0, 12.06, 13.2], [10.2, 3.21, 3.09], [13.28, 11.47, 9.5], [3.62, 4.72, 6.62], [10.86, 14.13, 3.95], [5.5, 12.86, 9.0], [7.22, 8.57, 12.37], [1.59, 3.76, 9.54], [11.05, 9.82, 4.3], [0.71, 13.2, 1.75], [10.31, 7.74, 7.05], [2.23, 7.5, 0.59], [3.68, 2.14, 13.84], [6.57, 10.49, 6.52], [2.85, 0.74, 8.81], [11.0, 4.33, 12.01], [6.76, 2.53, 13.11], [6.79, 1.78, 4.28], [9.85, 13.06, 10.35], [11.04, 2.39, 5.3], [1.1, 1.49, 10.36], [4.41, 1.94, 4.98], [4.41, 11.24, 7.48], [0.9, 9.68, 12.2], [8.7, 5.03, 4.02], [4.04, 9.1, 0.12], [12.97, 7.0, 14.22], [13.55, 4.61, 9.74], [5.88, 6.47, 9.13], [5.58, 4.34, 11.83], [7.78, 13.45, 11.79], [12.06, 9.52, 6.59], [3.18, 7.17, 3.88], [11.0, 7.35, 1.5], [13.62, 0.47, 8.89], [9.58, 4.36, 6.24], [9.76, 13.18, 7.06], [10.65, 2.02, 9.24], [11.69, 12.48, 2.19], [4.23, 0.18, 2.08], [12.31, 4.55, 2.82], [0.76, 4.13, 0.18], [5.27, 8.36, 6.3], [11.94, 6.72, 11.98], [7.55, 9.0, 0.6], [8.91, 5.79, 14.19]], "Se": [[11.98, 13.16, 6.45], [9.82, 1.05, 2.03], [2.62, 10.82, 13.51], [6.45, 4.15, 9.61], [1.45, 3.76, 7.12], [12.96, 9.09, 9.76], [5.17, 2.89, 7.07], [12.97, 3.09, 11.53], [1.56, 4.49, 2.45], [10.3, 10.85, 11.21], [11.44, 14.03, 11.88], [4.26, 9.65, 9.33], [1.23, 0.33, 3.69], [8.86, 13.14, 4.8], [10.08, 4.33, 9.71], [4.86, 7.96, 12.41], [1.74, 8.68, 2.64], [8.72, 12.75, 13.89], [12.65, 2.44, 7.86], [3.48, 13.18, 10.25], [0.07, 11.87, 11.7], [6.85, 6.61, 6.91], [8.47, 3.49, 0.28], [13.95, 8.09, 6.24], [13.23, 3.12, 4.51], [12.88, 0.03, 1.13], [13.73, 11.49, 2.96], [8.14, 1.56, 11.43], [14.24, 6.36, 11.31], [9.95, 9.32, 0.54], [1.08, 14.2, 7.32], [3.57, 6.17, 8.54], [9.02, 1.38, 7.59], [7.78, 10.16, 8.58], [0.9, 11.03, 8.04], [6.6, 0.49, 2.25], [4.08, 2.43, 11.48], [4.16, 14.06, 13.96], [3.81, 12.14, 2.65], [1.31, 1.79, 14.08], [9.11, 8.62, 5.13], [4.18, 13.96, 5.89], [13.42, 9.37, 13.91], [11.44, 5.87, 6.05], [12.71, 3.57, 0.64], [5.34, 8.26, 3.9], [7.2, 6.77, 1.31], [12.47, 8.26, 3.17], [6.55, 4.08, 3.57], [8.11, 6.37, 11.98]]}}, "density": {"method": "The volume that VASP's r²SCAN+rVV10 gave after the learned potential's quench.", "known_error": "It was about 4% under the measured density in 32 chalcogenide glasses and films.", "g_per_cm3": 4.41}, "thermal_conductivity": {"method": "Calculated by the harmonic theory of Allen and Feldman, in r²SCAN+rVV10 without spin, by our plane-wave PAW DFT code. That relaxed the cell's atoms again at its volume, to 0.003 eV/Å, and found its force constants by perturbation theory, at 300 eV and Γ. They were interpolated to 4×4×4 wavevectors, with the long-ranged forces of the Born charges. A mode's diffusivity sums its couplings to the others by the heat flux, and we gave that sum's delta function a Gaussian's standard deviation of 0.4 meV, which is four spacings of the lower half of the modes. The modes have Bose–Einstein statistics, and the structure is frozen at every temperature. Anharmonicity, the long free paths of sound waves, any electrons' heat and a film's interfaces are left out.", "known_error": "It usually reads low, and it failed its check on changes. For about 35 chalcogenide glasses and films at room temperature, it gave a median of about 0.75 of the measured value, and 0.6 to 1.15 for eight in ten. Most bulk selenides read about 0.7, as did Ge₂Sb₂Te₅, the best-measured film, while one laboratory's films and two Te-rich glasses mostly read high. It followed the changes among bulk Ge–Ga–Se glasses, but among like tellurides it did worse than assuming none. Other temperatures are unchecked, and many such glasses soften or crystallise below 600 K.", "at_300_k_w_per_m_k": 0.136, "along_x_y_and_z_at_300_k_w_per_m_k": [0.14, 0.125, 0.144], "by_temperature_w_per_m_k": {"100 K": 0.121, "150 K": 0.13, "200 K": 0.133, "250 K": 0.135, "300 K": 0.136, "400 K": 0.137, "500 K": 0.138, "600 K": 0.138}}, "dielectric_response": {"method": "Perturbation theory in r²SCAN+rVV10 by our DFT code, on one shifted k-point, with the ions' part from the harmonic modes at Γ. One soft mode can dominate that part in a cell.", "known_error": "These weren't checked against measurements, and defect levels in a quenched cell's gap can inflate them. In 99 chalcogenide cells the electronic constant was a median 6% above that of a method in VASP, and the static one 9%.", "electronic_dielectric_constant": 8.74, "static_dielectric_constant": 11.4, "mean_born_charges_e": {"As": 1.16, "Se": -1.16}}, "run_times": ["r²SCAN+rVV10 relaxation, perturbation theory with a field and Allen–Feldman sums in our DFT code (100 atoms): 1,049 s on 16 vCPUs (AMD EPYC)."]}